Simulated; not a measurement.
{"formula": "Zr2Ru3Sb2", "space_group": "R3m", "property": "piezoelectric response", "method": {"name": "r²SCAN, from the Berry phases and stresses of strained cells, the Born charges and the vibrations at Γ, at 0 K", "program": "dft", "known_error": "In our tests of r²SCAN on three crystals like wurtzite, d₃₃ was 2 to 20% from the measured one, and a soft crystal's coefficients, or those whose electrons' and atoms' parts largely cancel, can be much further off."}, "notes": ["The coefficients are the independent ones of one domain, in Voigt's notation, with x along a and y in the plane of a and b. e is for a held strain, and d for a free crystal. Both change sign in the inverted crystal.", "The values leave out spin–orbit coupling."], "caution": "The crystal's structure or ground state is in some doubt; see the notes after the results.", "values": {"largest_longitudinal_e_C_per_m2": 0.36, "largest_longitudinal_d_pC_per_N": 2.2, "largest_shear_d_pC_per_N": 4.3, "size_of_hydrostatic_d_pC_per_N": 0.4, "largest_longitudinal_g_mV_m_per_N": 5.4, "largest_thickness_coupling_k2_percent": 0.1, "largest_shear_thickness_coupling_k2_percent": 0.3, "largest_clamped_film_e31f_C_per_m2": 0.48, "largest_harvesting_figure_GPa": 0.57, "e_C_per_m2": {"e15": 0.2, "e22": 0.31, "e31": -0.08, "e33": -0.03}, "d_pC_per_N": {"d15": 2.5, "d22": 1.8, "d31": -0.2, "d33": 0.1}, "elastic_constants_GPa": {"C11": 307, "C12": 122, "C13": 120, "C33": 287, "C44": 87.9, "C14": 5.4}}, "structure": {"cell": {"a": 4.504, "c": 21.958}, "sites": [["Zr", "3a", 0, 0, 0], ["Zr", "3a", 0, 0, 0.4922], ["Ru", "3a", 0, 0, 0.1245], ["Ru", "3a", 0, 0, 0.6185], ["Ru", "3a", 0, 0, 0.8729], ["Sb", "3a", 0, 0, 0.2511], ["Sb", "3a", 0, 0, 0.7433]], "relaxed_in": "r²SCAN", "starting_structure": "a calculated one from the Open Quantum Materials Database"}, "ground_state": {"method": "r²SCAN", "program": "dft", "energy_above_hull_meV_per_atom": 0, "magnetic_order": "none"}, "notes_on_the_results": {"notes": ["The longitudinal e is largest in size along (x, y, z) = (0.00, 0.96, 0.27), at +0.36 C/m². Of that, +0.07 comes from the electrons with the atoms held, and +0.29 from the atoms' shifts, to which the vibration at 202 cm⁻¹ (51% Ru and 42% Sb, by kinetic energy) gives +0.28.", "A plate's most nearly longitudinal thickness vibration has a coupling k² of up to 0.1%, with the plate's normal along (x, y, z) = (0.00, 0.95, 0.30). Along it, the static permittivity with the cell held is 45.3, and the stiffness against stretching is 299 GPa. A shear thickness vibration's k² is up to 0.3%, with the normal along a. Its motion is along (x, y, z) = (0.00, −0.54, 0.84), with an e of 0.34 C/m² in size and a stiffness at zero field of 84.4 GPa. The static permittivity along that normal is 45.6.", "In a film that its substrate holds in the plane, the transverse coefficient e₃₁,f, which is the charge on its faces for a stretch in the plane, is up to 0.48 C/m² in size, with the film's normal along (x, y, z) = (0.00, 0.97, 0.24). With that normal, e₃₁,f is −0.48 C/m² for a stretch along (x, y, z) = (1.00, 0.00, 0.00), against −0.23 for one across that. Of the −0.48, −0.12 comes from the electrons with the atoms held, and −0.36 from the atoms' shifts, to which the vibration at 202 cm⁻¹ (51% Ru and 42% Sb, by kinetic energy) gives −0.23. The harvesting figure e₃₁,f²/ε is up to 0.57 GPa, with the normal along (x, y, z) = (0.00, 0.97, 0.25), where the film's relative permittivity is 45.4.", "In size, the largest longitudinal d is 2.2 pC/N, along (x, y, z) = (0.00, 0.95, 0.33). The largest voltage coefficient g of a plate with electrodes on its faces, which is d over the free crystal's permittivity, both along its normal, is 5.4 mV m/N, along (x, y, z) = (0.00, 0.94, 0.34). The largest shear coefficient of any cut is 4.3 pC/N in size, with the field along a, and the shear in a plane that contains the field. The hydrostatic coefficient, which is the polarisation that an equal pressure on all sides gives, is 0.4 pC/N in size. For a field along the polar axis, in whichever sense gives the larger result, the least of the three principal strain coefficients is −0.1 pC/N. That is no further from zero than its error of 0.8 pC/N, so its sign isn't settled.", "The remaining notes are on the crystal's structure and ground state.", "Without spin–orbit coupling, a narrow gap in r²SCAN of a compound of Sb, Te, Hg or Tl can be too wide as well as too narrow."]}, "run_times": {"this_property": ["r²SCAN DFPT Γ-point phonons, permittivity and Born charges with their ground state (7 atoms, 196 k-points, further k-points of its own for the field's response): 42 s on 16 vCPUs (AMD EPYC).", "r²SCAN single point with Berry-phase polarisation (7 atoms, 10×10×10 k-mesh): 30 s on 4 vCPUs (AMD EPYC).", "r²SCAN single point with Berry-phase polarisation, 4 runs (7 atoms, 10×10×10 k-mesh): 17 to 26 s each on 16 vCPUs (AMD EPYC), summing to 89 s.", "Together these used 37 vCPU-minutes."]}}